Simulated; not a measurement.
{"formula": "Y2Ti2O7", "space_group": "C2/m", "property": "phonon spectrum", "method": {"name": "harmonic phonons by finite displacements in r²SCAN", "program": "The DFT code for the forces and phonopy 4.13 for the interpolation, with our own scripts for the force constants and sums", "known_error": "In our tests of r²SCAN on insulators without moments, the highest optical frequency at Γ, without any longitudinal shift, was typically 1.3% from the measured one (91 crystals) and the entropy at 298 K 1.2% (62), with nine in ten within about 6 and 4%, but one soft polar mode was 30% too low."}, "notes": ["The force constants are from frozen waves at 6 distinct wavevectors, on a superlattice that is at least 10 Å across.", "The LO–TO splitting is from Born charges and ε∞ found by perturbation theory with r²SCAN.", "The optical frequencies at Γ are without the shift of the longitudinal modes.", "The sums over the modes are given whether or not the crystal survives to each temperature, and leave out anharmonicity and thermal expansion.", "An instability between the calculated wavevectors could be missed, as could a weak one to a uniform strain.", "The Debye temperature is that of a Debye spectrum with the same mean frequency, and can lie far from the usual one, which rests on the sound waves.", "Wavevectors q are in the reciprocal axes of the conventional cell. After ≡ comes the shortest equivalent one.", "The remaining notes are on the crystal's structure and ground state.", "In a wide-gap oxide of Ti, V, Nb, Ta, Mo or W, the gap in r²SCAN is typically 0 to 15% below the measured edge of absorption, by our tests."], "caution": "Some of these results are doubtful; see the notes after them.", "structure": {"cell": {"a": 6.768, "b": 9.361, "c": 5.218, "beta": 101.17}, "sites": [["Y", "4g", 0, 0.3098, 0], ["Ti", "4i", 0.2449, 0, 0.4027], ["O", "2c", 0, 0, 0.5], ["O", "4i", 0.4219, 0, 0.7226], ["O", "8j", 0.2337, 0.1626, 0.2082]], "relaxed_in": "r²SCAN", "starting_structure": "a calculated one from the Alexandria database"}, "values": {"has_imaginary_modes": false, "highest_frequency_cm-1": 932, "optical_frequencies_at_gamma_cm-1": [108, 119, 135, 161, 171, 173, 191, 212, 248, 262, 269, 280, 296, 322, 338, 342, 371, 377, 392, 411, 416, 492, 535, 597, 623, 648, 674, 707, 792, 851], "highest_longitudinal_frequency_at_gamma_cm-1": 931, "frequencies_at_zone_boundary_cm-1": {"q = (1/2, 1/2, 1/2)": [37, 89, 102, 113, 146, 155, 161, 162, 183, 199, 213, 236, 245, 260, 297, 299, 335, 347, 362, 373, 373, 386, 451, 461, 472, 474, 597, 650, 653, 728, 771, 794, 889], "q = (1/2, 1/2, 0)": [48, 54, 96, 106, 125, 150, 160, 170, 190, 203, 215, 249, 249, 272, 293, 300, 344, 350, 351, 360, 374, 381, 428, 454, 465, 527, 615, 630, 675, 735, 770, 778, 914], "q = (1, 0, 1/2) ≡ (0, 1, 1/2)": [58, 82, 97, 129, 130, 141, 147, 162, 172, 191, 200, 247, 252, 260, 283, 303, 314, 335, 361, 374, 387, 400, 436, 462, 463, 505, 624, 634, 656, 686, 788, 790, 860], "q = (0, 0, 1/2)": [79, 89, 105, 113, 127, 134, 165, 182, 208, 209, 221, 229, 251, 273, 288, 296, 308, 320, 332, 352, 391, 393, 441, 448, 487, 499, 620, 640, 670, 691, 775, 842, 864], "q = (1, 0, 0) ≡ (0, 1, 0)": [93, 111, 124, 133, 136, 139, 147, 170, 203, 208, 219, 237, 240, 285, 288, 289, 313, 317, 344, 350, 411, 420, 421, 429, 456, 506, 591, 638, 668, 719, 792, 825, 860]}, "dispersion_cm-1": {"(ζ, 0, 0)": {"ζ = 0": [0, 0, 0, 119, 135, 137, 161, 172, 173, 191, 212, 251, 262, 280, 280, 296, 338, 342, 344, 371, 377, 392, 411, 492, 500, 535, 622, 648, 674, 707, 728, 792, 926], "ζ = 1/2*": [32, 91, 95, 105, 127, 140, 152, 165, 193, 194, 205, 238, 260, 290, 292, 302, 342, 348, 358, 366, 371, 377, 422, 457, 496, 502, 617, 642, 674, 722, 769, 779, 916], "ζ = 1": [93, 111, 124, 133, 136, 139, 147, 170, 203, 208, 219, 237, 240, 285, 288, 289, 313, 317, 344, 350, 411, 420, 421, 429, 456, 506, 591, 638, 668, 719, 792, 825, 860]}, "(0, ζ, 0)": {"ζ = 0": [0, 0, 0, 108, 119, 135, 171, 173, 173, 192, 212, 248, 262, 269, 280, 322, 329, 338, 342, 371, 388, 392, 411, 416, 492, 544, 597, 623, 674, 707, 792, 845, 851], "ζ = 1/2*": [48, 67, 98, 113, 138, 148, 165, 166, 186, 211, 211, 236, 257, 261, 281, 311, 321, 322, 349, 362, 391, 408, 415, 424, 485, 516, 593, 629, 691, 699, 791, 838, 856], "ζ = 1": [93, 111, 124, 133, 136, 139, 147, 170, 203, 208, 219, 237, 240, 285, 288, 289, 313, 317, 344, 350, 411, 420, 421, 429, 456, 506, 591, 638, 668, 719, 792, 825, 860]}, "(0, 0, ζ)": {"ζ = 0": [0, 0, 0, 108, 119, 135, 161, 173, 175, 191, 212, 262, 267, 280, 288, 296, 338, 342, 346, 371, 377, 392, 411, 416, 492, 535, 597, 648, 674, 707, 792, 828, 863], "ζ = 1/4*": [52, 62, 94, 100, 119, 133, 161, 179, 192, 196, 220, 246, 254, 283, 291, 297, 321, 323, 342, 362, 388, 392, 424, 430, 490, 521, 605, 657, 661, 701, 783, 836, 864], "ζ = 1/2": [79, 89, 105, 113, 127, 134, 165, 182, 208, 209, 221, 229, 251, 273, 288, 296, 308, 320, 332, 352, 391, 393, 441, 448, 487, 499, 620, 640, 670, 691, 775, 842, 864]}}, "density_of_states": {"bin_width_cm-1": 50, "percent_of_modes": [1, 6, 11, 10, 9, 9, 8, 11, 5, 6, 2, 1, 5, 4, 2, 5, 1, 2, 1]}, "mean_frequency_cm-1": 364, "mean_frequency_by_element_cm-1": {"Y": 191, "Ti": 365, "O": 413}, "debye_temperature_of_the_mean_frequency_K": 698, "widest_gap_cm-1": 43, "branch_groups": [{"branches": 26, "range_cm-1": [0, 544], "kinetic_energy_percent": {"O": 59, "Y": 23, "Ti": 18}}, {"branches": 7, "range_cm-1": [587, 932], "kinetic_energy_percent": {"O": 80, "Ti": 20}}], "zero_point_energy_meV_per_atom": 67.7, "vibrational_free_energy_meV_per_atom": {"50 K": 67, "100 K": 66, "200 K": 56, "298 K": 40, "600 K": -48, "1000 K": -219}, "vibrational_entropy_J_per_K_mol_atoms": {"50 K": 1.4, "100 K": 5.1, "200 K": 13.1, "298 K": 19.9, "600 K": 34.8, "1000 K": 46.8}, "isochoric_heat_capacity_J_per_K_mol_atoms": {"50 K": 3.0, "100 K": 8.0, "200 K": 15.1, "298 K": 18.9, "600 K": 23.0, "1000 K": 24.2}, "isochoric_specific_heat_at_298_K_J_per_g_K": 0.54, "mean_on_site_force_constant_N_per_m": {"Y": 241, "Ti": 511, "O": 209}, "rms_displacement_along_one_axis_at_298_K_Å": null, "rms_displacement_along_one_axis_at_0_K_Å": null, "rms_displacement_by_axis_at_298_K_Å": null}, "measured": ["Measured on Y2Ti2O7 (Fd-3m): standard entropy 211 J/(mol K) (single crystal, 298.15 K, integrated heat capacity).", "Measured on Y2Ti2O7 (Fd-3m): standard entropy 211 J/(mol K), or 19.2 J/(K·mol of atoms) (single crystal, 298.15 K, integrated heat capacity)."], "ground_state": {"method": "r²SCAN", "program": "dft", "energy_above_hull_meV_per_atom": 43, "magnetic_order": "none"}, "notes_on_the_results": {"notes": ["No mode is imaginary at the wavevectors that were calculated. Between them the interpolation dips to 8i cm⁻¹ in a few modes, which is probably its own error.", "The zone's boundary is listed only where a wave doubles the cell. The softest mode there has 54% of its kinetic energy on Ti, 34% on O and 12% on Y. O moves furthest.", "The displacements are unsettled and may be far off, and the sums at 50 to 200 K are less sure than the rest, since they rest on the longest waves, which the interpolation makes too soft.", "The dispersion's lines are in the reciprocal axes of the conventional cell, and run from Γ up to the wave that doubles the primitive cell. A point with * is interpolated, which is least sure for the lowest branches, and can make a real mode imaginary. At ζ = 0 the longitudinal modes have their shift for that direction. Here the interpolation may well make the lowest modes too soft.", "The remaining notes are on the crystal's structure and ground state.", "The crystal lies 43 meV per atom above another structure of this formula, one built by analogy with a form of Nd₂Ti₂O₇, in space group P2_1.", "Another structure of this formula, a measured one (COD 4030878) in space group Fd-3m, lies 34 meV per atom below the crystal."]}, "run_times": {"this_property": ["r²SCAN single point, 90 runs: from 9 s (11 atoms, 64 k-points) to 33 s (22 atoms, 32 k-points) on 4 vCPUs (AMD EPYC), summing to 36 min.", "r²SCAN DFPT permittivity and Born charges with their ground state (11 atoms, 64 k-points, further k-points of its own for the field's response): 7 s on 16 vCPUs (AMD EPYC).", "phonopy, phonon spectrum and thermal properties from given force constants (11 atoms): 8 s on 4 vCPUs (Intel Xeon).", "phonopy, phonon density of states from given force constants (11 atoms): 4 s on 4 vCPUs (Intel Xeon).", "phonopy, phonon dispersion from given force constants (11 atoms): 2 s on 4 vCPUs (Intel Xeon).", "Together these used 2.4 vCPU-hours."]}}